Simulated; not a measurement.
{"molecule": "PH2F", "what": "The cross section and rate for the ionisation of fluorophosphine by electrons, with its polarisability, in the gas", "formula": "H2FP", "about": "Each species is calculated as one molecule in vacuum, in its lowest form found. Molecules are chosen to fill series, and some have never been made.", "series": ["The ions of MH2F, in the gas", "The ions of PFX2, in the gas", "The ions of PH2X, in the gas", "The ions of PHₙF, in the gas", "The ions of PH₃₋ₙFₙ, in the gas"], "method": {"structure": "The lowest form found of the neutral, a singlet, from starts that the learned potential OrbMol-v2 proposed. It was relaxed in ωB97X-D3(BJ), in PySCF.", "cross_section": "The binary-encounter-Bethe (BEB) model of Kim and Rudd (Phys. Rev. A 50, 3954), a formula with no fitted constant, on the binding and kinetic energies of Hartree–Fock orbitals from PySCF 2.15.1. Those are in def2-TZVP. The level with the largest share (95%) of the orbital that ωB97X-D3(BJ)'s ion lacks is moved to ωB97M-V's vertical ionisation energy, as is any that lies above that, and the others keep Hartree–Fock's energies, which are often too deep. The rates depend strongly on those levels, so they're rougher than the peak. It's the total over all the ions that a collision gives, but leaves out excitation followed by autoionisation. Orbitals of like energies are listed together. Atoms beyond Ne have that basis uncontracted, and SBKJC core potentials, after Huo and Kim (Chem. Phys. Lett. 319, 576). Ionisation from those cores is left out.", "on_G₀W₀'s_levels": "The same sum, on ωB97X-D3(BJ)'s orbitals in that basis, with their binding energies from PySCF's G₀W₀ (density-fitted, by analytic continuation), and with no level moved. Each estimates a band of the photoelectron spectrum, without spin–orbit coupling, though beyond about 20 eV a real band often breaks up into satellites. Levels that DFT puts deeper than 40 eV only keep DFT's energies, and are marked so. A level's make-up is Löwdin's, in the free atoms' orbitals.", "dipole_and_polarisability": "ωB97M-V without its VV10 term, in PySCF, with all electrons in x2c-TZVPPall and diffuse functions. The polarisability is the electronic part alone, from the dipole in small static fields."}, "checks_against_measurements": ["On 13 measured peak cross sections of main-group molecules (etchants, CO2 and halides of Si, Ga, Ge and Sn), BEB on Hartree–Fock's levels is off by a mean of 1.54 Å² (20.6%), and it misses the limits that were set beforehand (20% in values, 50% in their differences, and 85% of those with the right sign). Its mean signed error is -9.8%, and its largest is 3.71 Å². Its differences between related molecules are 38% off, and 10 of the 11 that are clearly not zero have the right sign. On those 13, BEB on G₀W₀'s levels is off by 22.7%, and misses the limits too. On 7 more (alcohols, oxides of nitrogen and C2H2), which are too few to judge, the two are off by 12.5% and 20.6%, or 16.1% and 19.5% with a rough value for SiMe4.", "The rates, and the cross sections away from the peak, aren't checked.", "On 240 measured photoelectron bands up to 20 eV, of 50 small closed-shell molecules with no metal (matched in order), G₀W₀ is off by a mean of 0.24 eV (1.6%) and at most 1.0 eV, which passes the limit of 3% that was set beforehand. On 58 measured first bands of closed shells, many with heavy atoms, G₀W₀ is off by a mean of 0.15 eV (1.3%) and at most 0.5 eV, which passes the limit of 3% that was set beforehand. Radicals' aren't checked.", "On 16 measured polarisabilities (of hydrides, halides, three metallocenes and OsO4), ωB97M-V is off by a mean of 0.31 Å³ (3.6%), which passes the limit of 6% that was set beforehand, as do its trends. Its mean signed error is -2.2%, and its largest is 0.93 Å³. Its differences between related molecules are 11% off, and 23 of the 23 that are clearly not zero have the right sign."], "vertical_ionisation_energy_eV": {"ωB97M-V": 10.63, "PBE0-D3(BJ)": 10.52, "r²SCAN-D4": 10.43, "B2GP-PLYP-D3(BJ)": 10.56, "CCSD(T)": 10.69}, "Hartree–Fock_orbitals_[binding_eV,kinetic_eV,electrons]": [[10.8, 22.4, 2, "moved to the ionisation energy"], [14.1, 28.4, 2], [17.9, 66.1, 2], [18.8, 70.1, 4], [23.7, 32.8, 2], [43.6, 100.9, 2], [715.6, 1013.4, 2]], "BEB_cross_section_Å²": {"12 eV": 0.191, "15 eV": 0.65, "20 eV": 1.54, "30 eV": 3.08, "50 eV": 4.4, "70 eV": 4.75, "100 eV": 4.7, "200 eV": 3.84, "500 eV": 2.32, "1000 eV": 1.42}, "its_peak": {"eV": 80, "Å²": 4.77}, "BEB_rate_coefficient_for_Maxwellian_electrons_m³_per_s": {"kT = 2 eV": {"value": 1e-16, "with_the_methods'_highest_and_lowest_ionisation_energies": [9.7e-17, 1.1e-16]}, "kT = 3 eV": {"value": 8.6e-16, "with_the_methods'_highest_and_lowest_ionisation_energies": [8.4e-16, 9.3e-16]}, "kT = 5 eV": {"value": 5.7e-15, "with_the_methods'_highest_and_lowest_ionisation_energies": [5.7e-15, 6e-15]}, "kT = 10 eV": {"value": 3.1e-14, "with_the_methods'_highest_and_lowest_ionisation_energies": [3.1e-14, 3.2e-14]}}, "on_G₀W₀'s_levels": {"G₀W₀_levels_[binding_eV,kinetic_eV,electrons,make-up]": [[10.7, 27.2, 2, "59% P 3p"], [13.5, 39.8, 2, "43% H 1s, 29% F 2p"], [16.1, 74.3, 2, "84% F 2p"], [16.7, 60.9, 2, "68% F 2p, 20% P 3p"], [17.2, 61.9, 2, "65% F 2p"], [21.5, 29.3, 2, "46% P 3s, 24% H 1s"], [37.6, 100.3, 2, "85% F 2s"], [673.8, 1012.9, 2, "100% F 1s", "DFT's"]], "BEB_cross_section_Å²": {"12 eV": 0.161, "15 eV": 0.613, "20 eV": 1.6, "30 eV": 3.27, "50 eV": 4.71, "70 eV": 5.1, "100 eV": 5.06, "200 eV": 4.15, "500 eV": 2.51, "1000 eV": 1.54}, "its_peak": {"eV": 81, "Å²": 5.13}, "BEB_rate_coefficient_for_Maxwellian_electrons_m³_per_s": {"kT = 2 eV": 9.3e-17, "kT = 3 eV": 8.3e-16, "kT = 5 eV": 5.8e-15, "kT = 10 eV": 3.2e-14}, "agreement": "Its first level, at 10.70 eV, is 1% above ωB97M-V's vertical ionisation energy. Its peak is 7% above that on Hartree–Fock's levels, and its rate at kT = 3 eV is 3% below theirs."}, "in_ωB97M-V": {"dipole_moment_D": 1.34, "mean_polarisability_Å³": 4.26}, "atoms_in_ωB97X-D3(BJ)_Å": "P 0.000 0.000 0.000; H 1.236 -0.580 -0.395; H 0.598 1.275 0.191; F 0.014 -0.480 1.537", "run_times": ["ωB97X-D3(BJ) relaxations of a neutral species, with its vibrations, and its single points in four functionals and with spin–orbit coupling, and its ions at that structure, its Hartree–Fock orbitals and its dipole in small fields, in PySCF (4 atoms): 44 s on 4 vCPUs (AMD EPYC).", "ωB97X-D3(BJ) single points of a neutral and its cation, with the neutral's Hartree–Fock orbitals and G0W0 levels, in PySCF (4 atoms): 15 s on 4 vCPUs (AMD EPYC)."]}